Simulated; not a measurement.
{"formula": "Li7Mg", "space_group": "Fm-3m", "property": "electric field gradients and quadrupole couplings", "method": {"name": "r²SCAN", "program": "dft", "known_error": "In our tests on 74 crystals, 83 quadrupole couplings of various elements lay typically 10% from the measured ones, and within 25% four times in five, though small ones can be far off."}, "notes": ["The gradients are for atoms at rest. Vzz is the tensor's principal value of largest size. A coupling is the size of eQVzz/h, for the isotope's tabulated quadrupole moment Q (Stone, IAEA, INDC(NDS)-0833, 2021). A site's number counts its element's sites in the structure's order."], "values": {"sites": {"Li1": {"Vzz_1e21_V_per_m2": 0.0}, "Li2": {"Vzz_1e21_V_per_m2": -0.04}, "Mg": {"Vzz_1e21_V_per_m2": 0.0}}}, "structure": {"cell": {"a": 8.725}, "sites": [["Li", "4a", 0, 0, 0], ["Li", "24d", 0, 0.25, 0.25], ["Mg", "4b", 0.5, 0.5, 0.5]], "relaxed_in": "r²SCAN", "starting_structure": "a calculated one from the Alexandria database"}, "ground_state": {"method": "r²SCAN", "program": "dft", "energy_above_hull_meV_per_atom": 2, "magnetic_order": "none"}, "notes_on_the_results": {"notes": ["At Li2 the asymmetry comes out as 0.04, with Vzz along ⟨110⟩ (towards a neighbouring Mg), and 7Li's coupling and highest NQR line as 0.037 and 0.018 MHz. Only Vzz is given as a value, and it shows only that the gradient is near zero, since in a metal so small a one may be mostly the k-mesh's noise."]}, "run_times": {"this_property": ["r²SCAN single point with electric field gradients, 2 runs (8 atoms): 3 s (11×11×11 k-mesh) and 4 s (13×13×13 k-mesh) on 4 vCPUs (AMD EPYC)."]}}